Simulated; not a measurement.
{"formula": "CaCuScTe2Se", "space_group": "Cmcm", "property": "effective masses", "method": {"name": "r²SCAN without spin–orbit coupling or phonons, as the bare bands' conductivity masses, averaged over each edge's carriers at 300 K", "program": "The DFT code and BoltzTraP2 26.3.1", "known_error": "In our tests against HSE06 with spin–orbit coupling, r²SCAN's mean masses were 8% off for the electrons of 12 semiconductors and 13% off for the holes of nine, which were mostly too light."}, "notes": ["A carrier's mass is the harmonic mean over directions.", "The distance to the next band is the least at one k-point, among the states within 0.1 eV of the edge.", "Spin–orbit coupling on its heavy atoms can change the masses markedly.", "Coordinates of k are in the reciprocal axes of the conventional cell.", "The remaining notes are on the crystal's structure and ground state.", "r²SCAN puts Cu's and Ag's filled d levels too high, so such a compound's gap is typically 0.6 to 1.1 eV too narrow, and can close.", "With spin–orbit coupling a gap in r²SCAN is usually too narrow, so it needn't be nearer the real one than the gap without."], "structure": {"cell": {"a": 4.108, "b": 13.896, "c": 10.37}, "sites": [["Ca", "4c", 0, 0.2659, 0.25], ["Cu", "4c", 0, 0.5212, 0.25], ["Sc", "4a", 0, 0, 0], ["Te", "8f", 0, 0.357, 0.5606], ["Se", "4c", 0, 0.9244, 0.25]], "relaxed_in": "r²SCAN", "starting_structure": "a calculated one from the Open Quantum Materials Database"}, "values": {"electron_mass_mₑ": 0.65, "electron_masses_by_direction_mₑ": {"along a": 0.39, "along b": 0.84, "along c": 1.1}, "electron_density_of_states_mass_mₑ": 0.69, "effective_density_of_conduction_states_at_300_K_per_cm3": 1.4e+19, "conduction_bottom_at": "zone-boundary point k = (0, 1, 0)", "distance_to_the_next_conduction_band_eV": 0.22, "hole_mass_mₑ": 0.5, "hole_masses_by_direction_mₑ": {"along a": 0.29, "along b": 0.66, "along c": 0.92}, "hole_density_of_states_mass_mₑ": 0.69, "effective_density_of_valence_states_at_300_K_per_cm3": 1.4e+19, "valence_top_at": "Γ", "distance_to_the_next_valence_band_eV": 0.0}, "ground_state": {"method": "r²SCAN", "program": "dft", "energy_above_hull_meV_per_atom": 53, "magnetic_order": "none"}, "run_times": {"this_property": ["r²SCAN single point with band energies (12 atoms, 96 k-points, bands at 42 k-points): 31 s on 4 vCPUs (AMD EPYC).", "r²SCAN single point with band energies, 5 runs (12 atoms, 96 k-points): from 21 s (bands at 116 k-points) to 37 s (bands at 320 k-points) on 16 vCPUs (AMD EPYC), summing to 2.3 min.", "BoltzTraP2, band interpolation and Boltzmann transport (12 atoms, 6 bands, 568 irreducible k-points): 11 s on 4 vCPUs (Intel Xeon).", "Together these used 39 vCPU-minutes."]}}